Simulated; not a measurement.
{"formula": "Ba3SiO", "space_group": "Pnma", "property": "relaxed structure and formation energy", "method": {"name": "r²SCAN+rVV10", "program": "our DFT code", "known_error": "On compounds with a large volume per atom in our tests, it missed measured formation enthalpies by 0.06 eV per atom and volumes by 1.7% on average."}, "notes": ["A learned potential took the relaxation's first steps, and DFT finished it. No distortion of lower symmetry was looked for, except any that an order of spins or orbitals brings, so the crystal may be unstable against one.", "The hull is built from a list of measured and predicted phases of these elements, in the same method. Most of those were relaxed by a learned potential and then loosely by DFT, which in a few left the potential's cell as it was.", "A label such as Ba1 counts that element's sites, in the structure's order.", "The formation energy is relative to bcc Ba, diamond Si and O₂ molecules.", "The relaxed crystal is itself among the listed phases, one from the Materials Project."], "caution": "Some of these results are doubtful; see the notes after them.", "structure": {"cell": {"a": 7.575, "b": 10.687, "c": 7.505}, "sites": [["Ba", "4c", 0.0147, 0.25, 0.0728], ["Ba", "8d", 0.2161, 0.0379, 0.7154], ["Si", "4c", 0.4698, 0.25, 0.9905], ["O", "4a", 0, 0, 0]], "relaxed_in": "r²SCAN+rVV10", "before_relaxation": {"source": "a calculated one from the Materials Project", "space_group": "Pnma", "cell": {"a": 7.698, "b": 10.809, "c": 7.577}, "sites": [["Ba", "4c", 0.0178, 0.25, 0.0761], ["Ba", "8d", 0.2104, 0.0398, 0.7101], ["Si", "4c", 0.4625, 0.25, 0.9886], ["O", "4a", 0, 0, 0]]}}, "values": {"formation_energy_eV_per_atom": -1.447, "energy_above_hull_meV_per_atom": 0, "cohesive_energy_eV_per_atom": 4.32, "band_gap_eV": 0.42, "gap_is_direct": false, "least_direct_gap_eV": 0.44, "density_g_per_cm3": 4.99, "volume_Å3_per_atom": 30.38, "magnetic_order": "none", "dimensions_of_bonding": 3, "is_polar": false, "nearest_neighbours_Å": {"Ba–O": 2.72, "Ba–Si": 3.3}, "neighbours": {"Ba1": "2 O at 2.73 Å (156° apart) and 2 Si at 3.30 and 3.50 Å [2 more Si at 4.17 to 4.24 Å]", "Ba2": "2 O at 2.72 Å (157° apart) and 3 Si (1 at 3.32, 1 at 3.62 and 1 at 3.78 Å) [1 more Si at 4.47 Å]", "Si": "8 Ba at 3.30 to 3.78 Å [2 more Ba at 4.17 to 4.24 Å]", "O": "6 Ba (4 at 2.72 and 2 at 2.73 Å) [OBa₆ octahedron]"}, "shortest_distances_of_other_pairs_Å": {"Ba–Ba": 3.82}, "lowest_mixture_of_other_formulas": [{"formula": "Ba2Si", "space_group": "Pnma", "share_of_atoms": 0.6, "formation_energy_eV_per_atom": -0.471, "structure_is_from": "the Materials Project"}, {"formula": "BaO", "space_group": "Fm-3m", "share_of_atoms": 0.4, "formation_energy_eV_per_atom": -2.831, "structure_is_from": "the Materials Project"}], "energy_above_that_mixture_meV_per_atom": -32}, "measured": ["Measured: band gap 0.62 eV (orthorhombic inverse perovskite, ceramic, 300 K, diffuse reflectance)."], "notes_on_the_results": {"notes": ["With a gap as narrow as this crystal's, r²SCAN+rVV10 can put the wrong valley lowest, as it does in Ge.", "Only estimates put some other structures of this formula higher, so one may still be lower. They rest on stored DFT results in our DFT code's r²SCAN and VASP's r²SCAN, shifted by a fit to the scale of our DFT code's r²SCAN+rVV10. Only the shift depends on structures that a learned potential relaxed. The nearest are in space groups Imma and Pm-3m, and are estimated to lie about 5 and 35 meV per atom higher.", "No moments survive from a start with parallel spins.", "The band gap is indirect, from a point near k = (0, 0.09, 0) to Γ. At their nearest, the two edges' k-points lie 0.06 Å⁻¹ apart. The least direct gap lies at Γ. Here k is in the reciprocal axes of the conventional cell.", "In r²SCAN+rVV10, a gap as narrow as this crystal's is often half the real one, or less."]}, "run_times": {"relaxation_and_ground_state": ["The learned potential PET-MAD, first guess at the structure, which DFT may not use (20 atoms): 11 s on 4 vCPUs (Intel Xeon).", "Our DFT code, r²SCAN+rVV10 single point (20 atoms, 3×3×3 k-mesh, spin-polarised): 18 s on 16 vCPUs (AMD EPYC).", "Our DFT code, r²SCAN+rVV10 single point (20 atoms, 72 k-points): 59 s on 4 vCPUs (Intel Xeon).", "Our DFT code, r²SCAN+rVV10 relaxation (20 atoms, 36 k-points, 7 steps): 4.3 min on 4 vCPUs (Intel Xeon Platinum 8488C).", "Our DFT code, r²SCAN+rVV10 single point with band energies (20 atoms, 36 k-points, bands at 72 k-points): 16 s on 16 vCPUs (AMD EPYC).", "Our DFT code, r²SCAN+rVV10 single point with band energies (20 atoms, 36 k-points, bands at 4 k-points): 45 s on 4 vCPUs (Intel Xeon Platinum 8488C).", "Our DFT code, r²SCAN+rVV10 single point with band energies (20 atoms, 36 k-points, bands at 7 k-points): 3 s on one H100 GPU.", "Together these used 34 vCPU-minutes and 3 s of an H100."]}}